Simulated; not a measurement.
{"formula": "Ti6Co2Ni", "space_group": "Fmmm", "property": "orbital make-up of the electronic states", "method": {"name": "r²SCAN, with Löwdin's projections of the states", "program": "our DFT code", "known_error": "In our tests on 61 crystals, our DFT code and VASP agreed within 0.05 eV on a centre and 1 point on a share nine times in ten, but another choice of orbitals often changes a share by 10 to 60% of itself, and typically moves a centre by 0.1 eV, or by 0.3 for an early metal's d and 0.7 for a metal's p."}, "notes": ["Our DFT code projects the states on free atoms' orbitals, made orthogonal by Löwdin's method, and our own script averages over energy, so counts and shares are approximate.", "A shell's centre is the mean energy of the middle 80% of its filled states, over all its element's atoms, and its marks are the means around their 10% and 90% points. Its count includes its share of the bonds, so a formally empty shell has one too.", "Energies are from the Fermi level, and states are counted down to −12 eV, or −17 for Ti 3d. A shell may have gaps between its marks, so its centre is a mean and needn't be a level. Weight in a distant band can pull a mark far out, and the centre too.", "Densities of states are of both spins, and are converged to about 5%, except beside narrow peaks and in dips. Those at the Fermi level are averaged over about 0.1 eV, so beside a steep edge they take in its tail.", "The rest of the states lies in shells that aren't named, such as most elements' outer s, or in no orbital, as between the atoms. Most metals' empty p shells aren't projected on, so their neighbours' counts and shares take in part of that weight.", "The remaining notes are on the crystal's structure and ground state.", "r²SCAN puts the magnetic metals Cr, Fe and Co too low in energy beside many of their compounds, so one that has been made can seem unstable, most of all where that element is among its competing phases.", "r²SCAN can give a metal moments that are too large, or that the real one lacks, and can choose the wrong order."], "values": {"filled_shells": {"Ti 3d": {"electrons_per_atom": 3.0, "centre_eV": -1.52, "lower_mark_eV": -3.4, "upper_mark_eV": -0.3}, "Co 3d": {"electrons_per_atom": 7.8, "centre_eV": -2.41, "lower_mark_eV": -3.6, "upper_mark_eV": -1.2}, "Ni 3d": {"electrons_per_atom": 8.8, "centre_eV": -2.65, "lower_mark_eV": -3.5, "upper_mark_eV": -1.4}}, "states_at_the_fermi_level_per_eV_per_atom": 0.71, "mean_states_per_eV_per_atom_in_ranges_from_the_fermi_level": {"−1.5 to 0 eV": 1.1, "−0.3 to 0 eV": 0.88, "0 to 0.3 eV": 0.73, "0 to 1.5 eV": 1.08}, "shares_at_the_fermi_level_percent": {"Ti 3d": 66, "Co 3d": 9, "Ni 3d": 7, "the rest": 17}, "states_at_the_fermi_level_per_eV_per_atom_of_its_element": {"Ti 3d": 0.7, "Co 3d": 0.3, "Ni 3d": 0.47}}, "structure": {"cell": {"a": 4.231, "b": 9.684, "c": 12.696}, "sites": [["Ti", "8h", 0, 0.3432, 0], ["Ti", "16m", 0, 0.1558, 0.1678], ["Co", "8i", 0, 0, 0.3345], ["Ni", "4a", 0, 0, 0]], "relaxed_in": "r²SCAN", "starting_structure": "a guess, made by putting other elements into another crystal's structure, and relaxing or resizing it with learned potentials"}, "ground_state": {"method": "r²SCAN", "program": "our DFT code", "energy_above_hull_meV_per_atom": 17, "magnetic_order": "ferromagnetic"}, "notes_on_the_results": {"notes": ["Within 1.5 eV of the Fermi level the density of states, per eV and atom and averaged over about 0.1 eV, is highest (2.28) at −0.65 eV. It stays above half of that from −0.78 to −0.48 eV. Within 1.5 eV of the Fermi level it is lowest (0.57) at −1.00 eV."]}, "run_times": {"this_property": ["Our DFT code, r²SCAN single point with density of states (9 atoms, 10×10×10 k-mesh, 18×18×18 k-mesh for the density of states, spin-polarised): 2.1 min on 16 vCPUs (AMD EPYC)."]}}